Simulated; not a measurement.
{"material": "VIr on α-Ga₂O₃(0001)", "family": "contacts to zinc oxide and gallium oxide", "design": {"semiconductor": "alpha-Ga2O3", "face": "(0001)", "contact": "VIr"}, "name": "VIr on α-Ga₂O₃(0001)", "semiconductor": "alpha-Ga2O3", "semiconductor_face": "(0001)", "contact": "VIr", "contact_structure": "relaxed from COD 2310206", "contact_space_group": "Cmmm", "spin": "none, so any magnetic order is left out", "terminating_element": null, "segregated_element": null, "method": "Periodic cells of alternating semiconductor and contact, each with two interfaces and its own orientation of the contact, which takes the strain. The learned potential PET-MAD chose each cell's endings and arrangement. Our DFT code then relaxed all but the semiconductor's middle in r²SCAN (PAW, 480 eV). A barrier joins r²SCAN's Fermi level to the bulk's HSE06 band edges through the electrostatic potential in that middle, with spin–orbit coupling in the valence edge. It and the interface energy are means of the cell's two interfaces. The interface energy is against the bulk semiconductor and the strained contact, whose strain energy is the learned potential's, at the chemical potentials given, which are in the middle of any range that is left free, and against the pure element for any added atoms. That with no reservoir has each cell at the potentials that favour it least, of those that the two crystals allow. A relaxation has settled once its forces are under 0.12 eV/Å and the next step promises under 0.03 eV, or once they are under 0.35 eV/Å and two steps have gained under 0.03 eV.", "check_against_measurements": {"summary": "This method failed its comparison with measurements on such contacts. Against published electron barriers of 28 contacts on ZnO and β-Ga₂O₃, it was 0.57 eV off (root mean square), and 0.28 eV too low on average. The difference between two contacts was 0.75 eV off, which is worse than the 0.25 eV of predicting none, as it makes barriers vary with the metal far more than measured ones do. Compounds and interface energies are unchecked. That comparison came before the search was made to favour stoichiometric faces, and a rerun of most of its cases was still worse than predicting none. The calculated gaps of ZnO and β-Ga₂O₃ are only 2.50 and 4.19 eV, against a measured 3.35 (as quoted in Allen's thesis, University of Canterbury, 2008) and 4.88 (as quoted by Mock et al., Physical Review B 96, 245205, 2017), so hole barriers are probably too low. So these values are this method's, and aren't known to be a real contact's.", "properties": {}}, "notes": ["every interface is clean and at 0 K; the search lets the outer 3 to 4 Å of each crystal mix, which for a reactive metal can take up most or all of the contact, as that may be only 11 Å thick", "the search is short and can miss the lowest arrangement, and the barriers have no image lowering or band bending", "the k-mesh is shifted to leave out the zone's centre, so states at a band's very edge aren't sampled; a negative barrier means that the Fermi level lies in the band, and its size is rough", "VASP supplied the band edges' small steps from the k-mesh to the true extrema, and the spin–orbit shift", "in choosing the cells, any more or less O than a stoichiometric face has was priced at whichever end of the semiconductor's range of chemical potentials favours it least"], "electron_barrier_eV": 0.72, "hole_barrier_eV": 3.91, "hse06_band_gap_eV": 4.62, "interface_energy_J_per_m2": 2.11, "interface_energy_with_no_reservoir_J_per_m2": 2.11, "values_are": "means over the cells", "cells_without_a_result": 0, "barrier_standard_error_eV": 0.19, "barrier_standard_error_is": "from the 0.27 eV by which such a contact's cells usually scatter", "chemical_potentials_against_the_elements_eV": {"Ga": -2.59, "O": -1.72, "V": -0.61, "Ir": -0.61}, "cells": [{"contact_face": "(111)", "contact_strains_percent": [0.4, -6.7], "area_angstrom2": 64.5, "formula": "Ga60Ir36O90V36", "electron_barrier_eV": 0.79, "hole_barrier_eV": 3.83, "interface_energy_J_per_m2": 2.03, "k_mesh": [6, 2, 1], "largest_force_eV_per_angstrom": 0.09, "relaxation_settled": true, "thickest_mixed_layer_angstrom": 0.0, "contact_atoms": 72, "contact_atoms_over_3.6_angstrom_from_the_semiconductors": 48, "structure_from_the_learned_potential": {"lattice_angstrom": [[4.984, 0.0, 0.0], [-2.492, 12.95, 0.0], [1.426, -6.582, 37.917]], "species": ["Ir", "V", "Ir", "V", "V", "Ir", "V", "V", "V", "Ir", "Ir", "Ir", "Ir", "Ir", "Ir", "V", "V", "V", "Ga", "Ga", "Ga", "O", "O", "O", "O", "O", "O", "O", "O", "O", "Ga", "Ga", "Ga", "Ga", "Ga", "Ga", "O", "O", "O", "O", "O", "O", "O", "O", "O", "Ga", "Ga", "Ga", "Ga", "Ga", "Ga", "O", "O", "O", "O", "O", "O", "O", "O", "O", "Ga", "Ga", "Ga", "Ga", "Ga", "Ga", "O", "O", "O", "O", "O", "O", "O", "O", "O", "Ga", "Ga", "Ga", "Ga", "Ga", "Ga", "O", "O", "O", "O", "O", "O", "O", "O", "O", "Ga", "Ga", "Ga", "Ga", "Ga", "Ga", "O", "O", "O", "O", "O", "O", "O", "O", "O", "Ga", "Ga", "Ga", "Ga", "Ga", "Ga", "O", "O", "O", "O", "O", "O", "O", "O", "O", "Ga", "Ga", "Ga", "Ga", "Ga", "Ga", "O", "O", "O", "O", "O", "O", "O", "O", "O", "Ga", "Ga", "Ga", "Ga", "Ga", "Ga", "O", "O", "O", "O", "O", "O", "O", "O", "O", "Ga", "Ga", "Ga", "Ga", "Ga", "Ga", "O", "O", "O", "O", "O", "O", "O", "O", "O", "Ga", "Ga", "Ga", "V", "V", "V", "Ir", "Ir", "Ir", "Ir", "Ir", "Ir", "V", "V", "V", "Ir", "V", "V", "Ir", "V", "Ir", "Ir", "Ir", "Ir", "V", "V", "V", "V", "V", "V", "Ir", "Ir", "Ir", "Ir", "Ir", "Ir", "V", "V", "V", "V", "V", "V", "Ir", "Ir", "Ir", "Ir", "Ir", "Ir", "V", "V", "V", "V", "V", "V", "Ir", "Ir", "Ir"], "cartesian_positions_angstrom": [[0.077, 7.085, -16.001], [-1.76, 11.125, -15.963], [4.133, 2.793, -15.956], [1.704, 2.41, -15.886], [2.644, 6.914, -15.637], [0.716, 11.097, -15.643], [-0.218, 4.887, -14.567], [1.774, 8.95, -14.573], [4.23, 0.448, -14.618], [1.805, 0.184, -14.463], [2.364, 4.56, -14.446], [-0.756, 9.062, -14.228], [0.579, 2.525, -13.703], [2.518, 11.112, -13.591], [0.901, 6.853, -13.514], [3.132, 2.307, -13.366], [3.27, 6.873, -13.021], [0.103, 11.386, -12.88], [2.258, 4.363, -12.001], [-0.111, 0.185, -12.069], [-0.024, 8.692, -11.854], [3.24, 2.712, -11.511], [3.252, 5.847, -11.303], [-1.626, 11.387, -11.566], [0.676, 12.763, -11.25], [0.87, 7.13, -11.229], [0.764, 10.226, -11.183], [0.748, 1.515, -11.156], [0.664, 4.213, -11.132], [3.209, 8.438, -11.215], [2.447, 1.369, -10.33], [2.531, 10.049, -10.385], [-0.059, 5.72, -10.294], [0.031, 2.857, -9.893], [2.451, 7.184, -9.866], [0.09, 11.493, -9.762], [3.996, 1.435, -9.045], [-0.815, 4.381, -9.021], [1.738, 2.721, -8.984], [1.507, 5.76, -8.974], [1.81, 11.387, -9.012], [-0.8, 7.04, -8.979], [1.711, 8.758, -9.017], [1.733, 0.057, -8.998], [-0.959, 10.066, -9.056], [2.475, 4.305, -8.135], [0.01, 0.017, -8.13], [-0.01, 8.611, -8.136], [2.499, 1.456, -7.526], [-0.009, 5.752, -7.512], [2.482, 10.073, -7.535], [0.971, 4.305, -6.754], [3.471, -0.005, -6.77], [0.752, 1.308, -6.761], [-1.518, 8.631, -6.769], [3.253, 3.007, -6.736], [0.751, 7.329, -6.745], [3.24, 5.621, -6.738], [-1.732, 11.634, -6.749], [0.74, 9.954, -6.772], [2.49, 7.195, -5.899], [-0.003, 11.512, -5.897], [-0.001, 2.874, -5.892], [2.494, 4.316, -5.29], [-0.001, 8.634, -5.294], [4.985, -0.006, -5.295], [-0.751, 4.189, -4.498], [1.728, 5.887, -4.505], [-0.981, 7.191, -4.507], [1.74, 8.511, -4.511], [-0.761, 10.202, -4.506], [1.512, 11.504, -4.509], [-0.751, 12.824, -4.508], [4.224, 1.563, -4.506], [1.513, 2.871, -4.506], [0.0, 5.755, -3.657], [2.492, 10.072, -3.657], [2.492, 1.439, -3.657], [2.492, 7.194, -3.064], [0.0, 11.511, -3.064], [0.0, 2.878, -3.064], [3.249, 8.761, -2.24], [0.757, 7.066, -2.24], [3.471, 5.755, -2.24], [3.249, 0.128, -2.24], [-1.736, 11.382, -2.24], [0.979, 10.072, -2.24], [0.757, 4.445, -2.24], [3.249, 2.75, -2.24], [0.979, 1.439, -2.24], [0.0, 8.633, -1.417], [0.0, 0.0, -1.417], [2.492, 4.316, -1.417], [0.0, 5.755, -0.823], [2.492, 10.072, -0.823], [2.492, 1.439, -0.823], [1.736, 5.627, 0.0], [-0.757, 7.322, 0.0], [1.513, 8.633, 0.0], [-0.757, 9.944, 0.0], [1.736, 11.639, 0.0], [-0.979, 12.95, 0.0], [4.228, 1.311, 0.0], [1.736, 3.006, 0.0], [4.005, 4.316, 0.0], [2.492, 7.194, 0.823], [0.0, 11.511, 0.823], [0.0, 2.878, 0.823], [0.0, 8.633, 1.417], [2.492, 12.95, 1.417], [2.492, 4.316, 1.417], [0.757, 10.2, 2.24], [3.249, 8.505, 2.24], [0.979, 7.194, 2.24], [0.757, 1.567, 2.24], [0.757, 12.821, 2.24], [-1.513, 11.511, 2.24], [3.249, 5.884, 2.24], [0.757, 4.188, 2.24], [3.471, 2.878, 2.24], [2.492, 10.072, 3.064], [2.492, 1.439, 3.064], [0.0, 5.755, 3.064], [2.492, 7.194, 3.657], [0.0, 11.511, 3.657], [0.0, 2.878, 3.657], [-0.753, 7.059, 4.499], [1.743, 8.767, 4.496], [-0.971, 10.08, 4.51], [1.733, 11.381, 4.493], [1.738, 0.131, 4.515], [4.004, 1.442, 4.522], [1.732, 2.753, 4.502], [-0.745, 4.436, 4.524], [1.519, 5.755, 4.52], [0.009, 8.635, 5.276], [2.484, 12.934, 5.289], [2.499, 4.314, 5.297], [2.51, 10.082, 5.901], [2.481, 1.422, 5.892], [0.009, 5.777, 5.898], [0.756, 1.381, 6.753], [0.959, 4.318, 6.805], [0.803, 7.347, 6.733], [-1.736, 11.667, 6.739], [-1.506, 8.625, 6.73], [3.27, 5.629, 6.77], [3.178, 3.001, 6.766], [0.814, 10.006, 6.78], [0.988, 12.951, 6.797], [-0.088, 2.895, 7.528], [2.534, 7.202, 7.632], [-0.03, 11.53, 7.658], [0.06, 8.664, 8.057], [0.044, 0.07, 8.09], [2.452, 4.337, 8.144], [1.773, 5.943, 8.969], [-0.667, 10.172, 8.888], [-0.75, 12.871, 8.913], [4.218, 4.164, 8.94], [-0.872, 7.257, 8.985], [4.303, 1.625, 9.005], [1.619, 2.998, 9.312], [1.733, 8.538, 9.061], [1.738, 11.676, 9.26], [0.023, 5.698, 9.613], [2.592, 1.262, 9.821], [2.725, 10.024, 9.76], [-0.111, 3.009, 10.643], [1.706, 7.527, 10.793], [1.846, 12.082, 11.117], [-0.896, 7.546, 11.282], [2.462, 3.278, 11.354], [-0.582, 11.868, 11.465], [0.754, 5.335, 11.984], [2.614, 9.835, 12.205], [0.682, 1.257, 12.22], [3.247, 0.992, 12.37], [3.211, 5.444, 12.33], [0.214, 9.515, 12.324], [4.259, 3.291, 13.41], [2.339, 7.478, 13.39], [-1.704, 11.983, 13.649], [0.85, 11.603, 13.718], [1.749, 3.271, 13.722], [-0.076, 7.309, 13.764], [2.104, 0.958, 14.768], [-1.065, 9.701, 14.679], [3.084, 5.393, 14.822], [4.582, 0.868, 14.633], [1.472, 9.272, 14.704], [0.635, 5.102, 14.727], [3.072, 3.125, 15.949], [-0.291, 11.743, 16.103], [-1.11, 7.502, 16.057], [0.553, 2.835, 16.074], [2.211, 11.446, 16.086], [1.408, 7.127, 16.15], [3.575, 0.859, 17.131], [0.311, 9.496, 17.137], [-0.471, 5.21, 17.179], [1.062, 0.519, 17.15], [2.796, 9.181, 17.172], [2.032, 4.812, 17.252], [-0.612, 3.0, 18.429], [1.118, 11.581, 18.506], [0.36, 7.293, 18.527], [1.891, 2.601, 18.5], [-1.381, 11.266, 18.541], [2.832, 6.954, 18.548], [0.015, 0.684, 19.53], [1.702, 9.314, 19.594], [0.867, 4.977, 19.607], [2.532, 0.311, 19.62], [-0.78, 9.02, 19.573], [3.332, 4.689, 19.728], [0.784, 2.71, 20.955], [2.443, 11.489, 20.969], [1.829, 6.94, 21.044], [3.321, 2.421, 20.854], [-0.003, 11.061, 20.997], [-0.677, 6.858, 20.911]]}, "structure_relaxed_in_r2scan": {"lattice_angstrom": [[4.984, 0.0, 0.0], [-2.492, 12.95, 0.0], [1.567, -6.563, 38.002]], "species": ["Ir", "V", "Ir", "V", "V", "Ir", "V", "V", "V", "Ir", "Ir", "Ir", "Ir", "Ir", "Ir", "V", "V", "V", "Ga", "Ga", "Ga", "O", "O", "O", "O", "O", "O", "O", "O", "O", "Ga", "Ga", "Ga", "Ga", "Ga", "Ga", "O", "O", "O", "O", "O", "O", "O", "O", "O", "Ga", "Ga", "Ga", "Ga", "Ga", "Ga", "O", "O", "O", "O", "O", "O", "O", "O", "O", "Ga", "Ga", "Ga", "Ga", "Ga", "Ga", "O", "O", "O", "O", "O", "O", "O", "O", "O", "Ga", "Ga", "Ga", "Ga", "Ga", "Ga", "O", "O", "O", "O", "O", "O", "O", "O", "O", "Ga", "Ga", "Ga", "Ga", "Ga", "Ga", "O", "O", "O", "O", "O", "O", "O", "O", "O", "Ga", "Ga", "Ga", "Ga", "Ga", "Ga", "O", "O", "O", "O", "O", "O", "O", "O", "O", "Ga", "Ga", "Ga", "Ga", "Ga", "Ga", "O", "O", "O", "O", "O", "O", "O", "O", "O", "Ga", "Ga", "Ga", "Ga", "Ga", "Ga", "O", "O", "O", "O", "O", "O", "O", "O", "O", "Ga", "Ga", "Ga", "Ga", "Ga", "Ga", "O", "O", "O", "O", "O", "O", "O", "O", "O", "Ga", "Ga", "Ga", "V", "V", "V", "Ir", "Ir", "Ir", "Ir", "Ir", "Ir", "V", "V", "V", "Ir", "V", "V", "Ir", "V", "Ir", "Ir", "Ir", "Ir", "V", "V", "V", "V", "V", "V", "Ir", "Ir", "Ir", "Ir", "Ir", "Ir", "V", "V", "V", "V", "V", "V", "Ir", "Ir", "Ir", "Ir", "Ir", "Ir", "V", "V", "V", "V", "V", "V", "Ir", "Ir", "Ir"], "cartesian_positions_angstrom": [[-0.053, 7.094, -16.041], [-1.935, 11.206, -16.026], [4.058, 2.815, -15.971], [1.684, 2.423, -15.918], [2.521, 6.92, -15.712], [0.509, 11.072, -15.652], [-0.223, 4.853, -14.53], [1.627, 8.993, -14.664], [4.128, 0.45, -14.714], [1.719, 0.195, -14.405], [2.358, 4.619, -14.439], [-0.899, 9.009, -14.17], [0.527, 2.58, -13.755], [2.447, 11.125, -13.701], [0.82, 6.86, -13.592], [3.135, 2.338, -13.36], [3.153, 7.013, -12.89], [0.067, 11.422, -12.875], [2.258, 4.406, -11.999], [0.053, 0.085, -12.051], [0.042, 8.7, -11.87], [3.233, 2.739, -11.513], [3.246, 5.872, -11.232], [-1.438, 11.463, -11.234], [0.766, 12.802, -11.264], [0.898, 7.154, -11.154], [0.85, 10.222, -11.198], [0.765, 1.53, -11.135], [0.678, 4.247, -11.09], [3.246, 8.432, -11.189], [2.482, 1.37, -10.353], [2.56, 10.063, -10.357], [-0.055, 5.744, -10.274], [0.058, 2.863, -9.903], [2.452, 7.188, -9.832], [0.044, 11.506, -9.842], [4.009, 1.458, -9.024], [-0.798, 4.387, -8.984], [1.75, 2.737, -8.966], [1.511, 5.77, -8.915], [1.768, 11.39, -8.973], [-0.797, 7.044, -8.928], [1.731, 8.756, -8.968], [1.767, 0.092, -8.946], [-0.95, 10.057, -8.983], [2.482, 4.302, -8.139], [0.009, 0.016, -8.162], [-0.002, 8.619, -8.128], [2.496, 1.447, -7.552], [-0.005, 5.749, -7.51], [2.488, 10.077, -7.544], [0.972, 4.308, -6.718], [3.479, 0.005, -6.741], [0.756, 1.308, -6.738], [-1.517, 8.638, -6.723], [3.246, 3.0, -6.712], [0.753, 7.327, -6.711], [3.247, 5.615, -6.703], [-1.731, 11.636, -6.726], [0.756, 9.945, -6.724], [2.494, 7.195, -5.898], [0.003, 11.516, -5.907], [-0.004, 2.868, -5.9], [2.492, 4.312, -5.298], [-0.0, 8.638, -5.298], [4.986, -0.004, -5.316], [-0.756, 4.185, -4.477], [1.734, 5.884, -4.481], [-0.98, 7.195, -4.481], [1.737, 8.506, -4.481], [-0.757, 10.203, -4.48], [1.513, 11.511, -4.486], [-0.754, 12.823, -4.49], [4.23, 1.563, -4.484], [1.511, 2.872, -4.483], [0.0, 5.755, -3.657], [2.492, 10.072, -3.657], [2.492, 1.439, -3.657], [2.492, 7.194, -3.064], [0.0, 11.511, -3.064], [0.0, 2.878, -3.064], [3.249, 8.761, -2.24], [0.757, 7.066, -2.24], [3.471, 5.755, -2.24], [3.249, 0.128, -2.24], [-1.736, 11.382, -2.24], [0.979, 10.072, -2.24], [0.757, 4.445, -2.24], [3.249, 2.75, -2.24], [0.979, 1.439, -2.24], [0.0, 8.633, -1.417], [0.0, 0.0, -1.417], [2.492, 4.316, -1.417], [0.0, 5.755, -0.823], [2.492, 10.072, -0.823], [2.492, 1.439, -0.823], [1.736, 5.627, 0.0], [-0.757, 7.322, 0.0], [1.513, 8.633, 0.0], [-0.757, 9.944, 0.0], [1.736, 11.639, 0.0], [-0.979, 12.95, 0.0], [4.228, 1.311, 0.0], [1.736, 3.006, 0.0], [4.005, 4.316, 0.0], [2.492, 7.194, 0.823], [0.0, 11.511, 0.823], [0.0, 2.878, 0.823], [0.0, 8.633, 1.417], [2.492, 12.95, 1.417], [2.492, 4.316, 1.417], [0.757, 10.2, 2.24], [3.249, 8.505, 2.24], [0.979, 7.194, 2.24], [0.757, 1.567, 2.24], [0.757, 12.821, 2.24], [-1.513, 11.511, 2.24], [3.249, 5.884, 2.24], [0.757, 4.188, 2.24], [3.471, 2.878, 2.24], [2.492, 10.072, 3.064], [2.492, 1.439, 3.064], [0.0, 5.755, 3.064], [2.492, 7.194, 3.657], [0.0, 11.511, 3.657], [0.0, 2.878, 3.657], [-0.752, 7.062, 4.472], [1.734, 8.77, 4.466], [-0.974, 10.078, 4.48], [1.736, 11.388, 4.471], [1.736, 0.128, 4.492], [3.998, 1.435, 4.49], [1.732, 2.752, 4.478], [-0.755, 4.443, 4.484], [1.516, 5.752, 4.483], [0.004, 8.639, 5.272], [2.487, 12.943, 5.303], [2.495, 4.31, 5.3], [2.498, 10.086, 5.899], [2.482, 1.423, 5.912], [0.0, 5.769, 5.89], [0.724, 1.345, 6.701], [0.947, 4.328, 6.739], [0.794, 7.345, 6.686], [-1.75, 11.653, 6.72], [-1.516, 8.618, 6.676], [3.252, 5.629, 6.728], [3.215, 2.999, 6.727], [0.793, 9.999, 6.742], [0.971, 12.932, 6.779], [-0.047, 2.88, 7.595], [2.528, 7.198, 7.591], [-0.058, 11.526, 7.662], [0.048, 8.643, 8.032], [0.006, 0.066, 8.103], [2.419, 4.325, 8.112], [1.734, 5.955, 8.947], [-0.685, 10.142, 8.846], [-0.774, 12.857, 8.892], [4.13, 4.164, 8.95], [-0.9, 7.231, 8.911], [4.216, 1.584, 9.016], [1.435, 2.922, 8.988], [1.733, 8.516, 8.989], [1.738, 11.648, 9.259], [-0.046, 5.683, 9.624], [2.436, 1.352, 9.803], [2.718, 9.985, 9.752], [-0.085, 2.962, 10.628], [1.813, 7.38, 10.649], [1.828, 12.05, 11.11], [-0.838, 7.527, 11.343], [2.516, 3.262, 11.451], [-0.548, 11.809, 11.502], [0.878, 5.377, 11.929], [2.605, 9.771, 12.192], [0.752, 1.244, 12.162], [3.327, 0.985, 12.464], [3.335, 5.394, 12.414], [0.201, 9.537, 12.28], [4.448, 3.314, 13.407], [2.439, 7.469, 13.462], [-1.709, 11.967, 13.667], [0.899, 11.574, 13.722], [1.908, 3.188, 13.776], [0.028, 7.296, 13.792], [2.18, 0.92, 14.787], [-1.015, 9.686, 14.696], [3.193, 5.356, 14.844], [4.66, 0.855, 14.708], [1.53, 9.252, 14.755], [0.772, 5.066, 14.741], [3.148, 3.095, 15.985], [-0.248, 11.737, 16.127], [-1.039, 7.487, 16.083], [0.645, 2.835, 16.11], [2.256, 11.433, 16.122], [1.499, 7.128, 16.153], [3.628, 0.858, 17.19], [0.378, 9.496, 17.161], [-0.382, 5.204, 17.196], [1.118, 0.51, 17.201], [2.877, 9.183, 17.213], [2.136, 4.815, 17.303], [-0.597, 3.012, 18.451], [1.155, 11.594, 18.539], [0.421, 7.318, 18.551], [1.92, 2.623, 18.558], [-1.33, 11.281, 18.592], [2.895, 6.97, 18.564], [0.04, 0.699, 19.602], [1.776, 9.344, 19.631], [0.894, 4.992, 19.644], [2.579, 0.34, 19.668], [-0.705, 9.04, 19.624], [3.374, 4.732, 19.77], [0.768, 2.762, 21.014], [2.503, 11.523, 20.998], [1.865, 6.968, 21.046], [3.332, 2.471, 20.909], [0.064, 11.09, 21.058], [-0.638, 6.908, 20.965]]}}, {"contact_face": "(111)", "contact_strains_percent": [0.4, -6.7], "area_angstrom2": 64.5, "formula": "Ga60Ir33O90V33", "electron_barrier_eV": 0.64, "hole_barrier_eV": 3.98, "interface_energy_J_per_m2": 2.2, "k_mesh": [6, 2, 1], "largest_force_eV_per_angstrom": 0.078, "relaxation_settled": true, "thickest_mixed_layer_angstrom": 0.0, "contact_atoms": 66, "contact_atoms_over_3.6_angstrom_from_the_semiconductors": 43, "structure_from_the_learned_potential": {"lattice_angstrom": [[4.984, 0.0, 0.0], [-2.492, 12.95, 0.0], [0.615, -2.193, 36.82]], "species": ["V", "V", "Ir", "V", "Ir", "Ir", "Ir", "V", "V", "V", "Ir", "Ir", "Ir", "Ir", "Ir", "V", "V", "V", "Ga", "Ga", "Ga", "O", "O", "O", "O", "O", "O", "O", "O", "O", "Ga", "Ga", "Ga", "Ga", "Ga", "Ga", "O", "O", "O", "O", "O", "O", "O", "O", "O", "Ga", "Ga", "Ga", "Ga", "Ga", "Ga", "O", "O", "O", "O", "O", "O", "O", "O", "O", "Ga", "Ga", "Ga", "Ga", "Ga", "Ga", "O", "O", "O", "O", "O", "O", "O", "O", "O", "Ga", "Ga", "Ga", "Ga", "Ga", "Ga", "O", "O", "O", "O", "O", "O", "O", "O", "O", "Ga", "Ga", "Ga", "Ga", "Ga", "Ga", "O", "O", "O", "O", "O", "O", "O", "O", "O", "Ga", "Ga", "Ga", "Ga", "Ga", "Ga", "O", "O", "O", "O", "O", "O", "O", "O", "O", "Ga", "Ga", "Ga", "Ga", "Ga", "Ga", "O", "O", "O", "O", "O", "O", "O", "O", "O", "Ga", "Ga", "Ga", "Ga", "Ga", "Ga", "O", "O", "O", "O", "O", "O", "O", "O", "O", "Ga", "Ga", "Ga", "Ga", "Ga", "Ga", "O", "O", "O", "O", "O", "O", "O", "O", "O", "Ga", "Ga", "Ga", "V", "V", "V", "Ir", "Ir", "Ir", "Ir", "V", "Ir", "Ir", "V", "V", "V", "V", "V", "Ir", "Ir", "Ir", "Ir", "Ir", "Ir", "V", "V", "V", "V", "V", "V", "Ir", "Ir", "Ir", "Ir", "Ir", "Ir", "V", "V", "V", "V", "V", "V", "Ir", "Ir", "Ir", "Ir", "Ir", "Ir", "V", "V", "V"], "cartesian_positions_angstrom": [[1.317, 10.355, -15.974], [-0.394, 2.006, -15.855], [-1.15, 10.911, -15.929], [-0.008, 6.794, -15.665], [2.586, 6.214, -15.913], [2.08, 2.224, -15.763], [0.713, 12.764, -14.896], [2.495, 8.505, -14.786], [0.991, 4.538, -14.559], [0.714, 0.181, -14.619], [3.598, 4.042, -14.346], [-0.146, 9.096, -14.203], [2.287, 10.827, -13.76], [1.279, 6.768, -13.476], [0.734, 2.316, -13.413], [3.621, 6.307, -13.264], [3.143, 1.654, -13.248], [-0.149, 11.46, -12.892], [-2.406, 12.898, -12.09], [2.435, 4.213, -12.064], [-0.021, 8.732, -11.827], [3.2, 0.149, -11.718], [3.43, 5.845, -11.421], [3.362, 2.729, -11.343], [0.96, 7.171, -11.31], [0.776, 1.523, -11.246], [0.783, 10.356, -11.179], [-1.443, 11.521, -11.174], [0.81, 4.222, -11.185], [3.264, 8.592, -11.1], [0.068, 5.73, -10.337], [2.49, 10.109, -10.311], [2.47, 1.408, -10.304], [-0.002, 2.869, -9.994], [2.521, 7.252, -9.916], [-0.029, 11.434, -9.696], [4.027, 1.426, -9.059], [-0.766, 4.409, -9.061], [1.584, 5.8, -9.041], [1.74, 11.445, -9.017], [-0.748, 7.038, -9.017], [1.689, 8.775, -9.003], [1.759, 0.098, -9.014], [1.716, 2.728, -8.988], [-1.0, 10.053, -8.902], [2.494, 4.315, -8.188], [0.0, 8.588, -8.106], [-0.003, 0.034, -8.126], [-0.01, 5.741, -7.545], [2.493, 1.47, -7.525], [2.493, 10.059, -7.485], [0.984, 4.313, -6.781], [3.462, 0.011, -6.757], [0.755, 7.309, -6.749], [-1.738, 11.65, -6.746], [0.752, 1.311, -6.757], [3.245, 5.619, -6.762], [0.752, 9.951, -6.737], [3.267, 3.019, -6.76], [-1.515, 8.606, -6.732], [2.487, 7.174, -5.894], [-0.002, 11.521, -5.89], [0.007, 2.887, -5.902], [2.5, 4.314, -5.316], [-0.004, 8.63, -5.278], [4.982, 0.003, -5.29], [-0.748, 4.191, -4.508], [1.733, 5.879, -4.509], [-0.98, 7.186, -4.497], [1.738, 8.505, -4.501], [-0.764, 10.204, -4.503], [1.513, 11.51, -4.503], [-0.754, 12.825, -4.502], [4.224, 1.571, -4.505], [1.519, 2.873, -4.516], [0.0, 5.755, -3.657], [2.492, 10.072, -3.657], [2.492, 1.439, -3.657], [2.492, 7.194, -3.064], [0.0, 11.511, -3.064], [0.0, 2.878, -3.064], [3.249, 8.761, -2.24], [0.757, 7.066, -2.24], [3.471, 5.755, -2.24], [3.249, 0.128, -2.24], [-1.736, 11.382, -2.24], [0.979, 10.072, -2.24], [0.757, 4.445, -2.24], [3.249, 2.75, -2.24], [0.979, 1.439, -2.24], [0.0, 8.633, -1.417], [0.0, 0.0, -1.417], [2.492, 4.316, -1.417], [0.0, 5.755, -0.823], [2.492, 10.072, -0.823], [2.492, 1.439, -0.823], [1.736, 5.627, 0.0], [-0.757, 7.322, 0.0], [1.513, 8.633, 0.0], [-0.757, 9.944, 0.0], [1.736, 11.639, 0.0], [-0.979, 12.95, 0.0], [4.228, 1.311, 0.0], [1.736, 3.006, 0.0], [4.005, 4.316, 0.0], [2.492, 7.194, 0.823], [0.0, 11.511, 0.823], [0.0, 2.878, 0.823], [0.0, 8.633, 1.417], [2.492, 12.95, 1.417], [2.492, 4.316, 1.417], [0.757, 10.2, 2.24], [3.249, 8.505, 2.24], [0.979, 7.194, 2.24], [0.757, 1.567, 2.24], [0.757, 12.821, 2.24], [-1.513, 11.511, 2.24], [3.249, 5.884, 2.24], [0.757, 4.188, 2.24], [3.471, 2.878, 2.24], [2.492, 10.072, 3.064], [2.492, 1.439, 3.064], [0.0, 5.755, 3.064], [2.492, 7.194, 3.657], [0.0, 11.511, 3.657], [0.0, 2.878, 3.657], [-0.758, 7.053, 4.495], [1.724, 8.765, 4.503], [-0.982, 10.087, 4.508], [1.734, 11.39, 4.501], [1.751, 0.126, 4.51], [3.998, 1.441, 4.525], [1.736, 2.751, 4.504], [-0.738, 4.44, 4.518], [1.522, 5.752, 4.524], [-0.02, 8.626, 5.279], [2.505, 12.958, 5.26], [2.508, 4.305, 5.3], [2.467, 10.076, 5.881], [2.498, 1.45, 5.923], [0.019, 5.748, 5.904], [-1.502, 8.65, 6.699], [0.766, 1.358, 6.729], [3.261, 5.654, 6.746], [0.761, 7.334, 6.744], [3.246, 3.033, 6.765], [-1.789, 11.649, 6.76], [0.783, 9.994, 6.787], [0.924, 12.895, 6.812], [0.973, 4.323, 6.836], [2.511, 7.232, 7.549], [-0.106, 11.484, 7.603], [-0.018, 2.912, 7.682], [0.003, 0.048, 8.036], [2.527, 4.39, 8.12], [0.025, 8.64, 8.099], [4.315, 1.56, 8.856], [1.77, 8.537, 8.933], [-0.69, 10.178, 8.932], [-0.991, 7.238, 8.991], [-0.772, 12.885, 8.998], [-0.774, 4.246, 9.046], [1.764, 5.949, 9.01], [1.676, 2.976, 9.179], [1.976, 11.743, 9.513], [2.783, 1.366, 9.783], [0.018, 5.792, 9.81], [2.659, 9.929, 9.835], [2.38, 7.215, 10.555], [-1.449, 12.35, 10.816], [1.583, 3.262, 11.018], [0.958, 12.205, 11.372], [4.038, 3.667, 11.37], [-0.025, 7.927, 11.403], [1.131, 5.478, 12.184], [-0.454, 10.27, 12.215], [2.091, 9.805, 12.232], [0.318, 1.24, 12.263], [2.769, 1.585, 12.302], [3.577, 5.963, 12.334], [1.232, 7.76, 13.477], [2.054, 12.052, 13.585], [0.277, 3.456, 13.608], [-0.487, 12.435, 13.67], [2.766, 3.79, 13.726], [-1.3, 8.125, 13.762], [3.87, 1.394, 14.713], [-0.22, 5.736, 14.704], [0.622, 10.032, 14.646], [1.346, 1.757, 14.775], [2.247, 6.076, 14.741], [-1.874, 10.393, 14.76], [0.537, 12.235, 16.051], [3.975, 3.59, 16.033], [-0.201, 7.978, 16.057], [-1.952, 12.611, 16.121], [1.43, 3.98, 16.114], [2.274, 8.292, 16.113], [2.5, 1.586, 17.109], [3.382, 5.922, 17.097], [-0.809, 10.253, 17.162], [0.032, 1.919, 17.384], [0.852, 6.274, 17.188], [1.676, 10.544, 17.143], [-1.035, 12.668, 18.633], [2.681, 3.782, 18.33], [3.406, 8.093, 18.512], [1.489, 12.7, 18.492], [0.09, 4.194, 18.582], [0.877, 8.484, 18.51], [1.486, 2.13, 19.758], [2.003, 6.038, 19.484], [2.718, 10.425, 19.545], [4.101, 1.888, 19.867], [-0.491, 6.387, 19.876], [0.191, 10.804, 19.635]]}, "structure_relaxed_in_r2scan": {"lattice_angstrom": [[4.984, 0.0, 0.0], [-2.492, 12.95, 0.0], [0.565, -2.254, 36.767]], "species": ["V", "V", "Ir", "V", "Ir", "Ir", "Ir", "V", "V", "V", "Ir", "Ir", "Ir", "Ir", "Ir", "V", "V", "V", "Ga", "Ga", "Ga", "O", "O", "O", "O", "O", "O", "O", "O", "O", "Ga", "Ga", "Ga", "Ga", "Ga", "Ga", "O", "O", "O", "O", "O", "O", "O", "O", "O", "Ga", "Ga", "Ga", "Ga", "Ga", "Ga", "O", "O", "O", "O", "O", "O", "O", "O", "O", "Ga", "Ga", "Ga", "Ga", "Ga", "Ga", "O", "O", "O", "O", "O", "O", "O", "O", "O", "Ga", "Ga", "Ga", "Ga", "Ga", "Ga", "O", "O", "O", "O", "O", "O", "O", "O", "O", "Ga", "Ga", "Ga", "Ga", "Ga", "Ga", "O", "O", "O", "O", "O", "O", "O", "O", "O", "Ga", "Ga", "Ga", "Ga", "Ga", "Ga", "O", "O", "O", "O", "O", "O", "O", "O", "O", "Ga", "Ga", "Ga", "Ga", "Ga", "Ga", "O", "O", "O", "O", "O", "O", "O", "O", "O", "Ga", "Ga", "Ga", "Ga", "Ga", "Ga", "O", "O", "O", "O", "O", "O", "O", "O", "O", "Ga", "Ga", "Ga", "Ga", "Ga", "Ga", "O", "O", "O", "O", "O", "O", "O", "O", "O", "Ga", "Ga", "Ga", "V", "V", "V", "Ir", "Ir", "Ir", "Ir", "V", "Ir", "Ir", "V", "V", "V", "V", "V", "Ir", "Ir", "Ir", "Ir", "Ir", "Ir", "V", "V", "V", "V", "V", "V", "Ir", "Ir", "Ir", "Ir", "Ir", "Ir", "V", "V", "V", "V", "V", "V", "Ir", "Ir", "Ir", "Ir", "Ir", "Ir", "V", "V", "V"], "cartesian_positions_angstrom": [[1.287, 10.362, -15.875], [-0.377, 2.005, -15.849], [-1.181, 10.872, -15.895], [0.04, 6.774, -15.717], [2.642, 6.212, -15.878], [2.1, 2.226, -15.74], [0.688, 12.758, -14.823], [2.534, 8.533, -14.845], [1.036, 4.478, -14.559], [0.704, 0.179, -14.625], [3.649, 4.062, -14.329], [-0.111, 9.093, -14.145], [2.322, 10.814, -13.688], [1.266, 6.775, -13.57], [0.734, 2.315, -13.405], [3.615, 6.289, -13.258], [3.093, 1.698, -13.219], [-0.17, 11.423, -12.893], [-2.403, 12.94, -12.084], [2.421, 4.219, -12.061], [0.0, 8.699, -11.791], [3.197, 0.151, -11.686], [3.43, 5.865, -11.404], [3.362, 2.742, -11.306], [0.981, 7.177, -11.204], [0.776, 1.529, -11.171], [0.791, 10.354, -11.148], [-1.446, 11.527, -11.15], [0.832, 4.231, -11.108], [3.292, 8.602, -11.026], [0.062, 5.741, -10.321], [2.497, 10.121, -10.303], [2.472, 1.404, -10.294], [-0.004, 2.874, -9.985], [2.506, 7.255, -9.909], [-0.028, 11.436, -9.711], [4.019, 1.433, -9.008], [-0.766, 4.411, -9.018], [1.569, 5.803, -8.97], [1.736, 11.441, -8.971], [-0.768, 7.034, -8.965], [1.695, 8.783, -8.942], [1.768, 0.09, -8.97], [1.719, 2.724, -8.939], [-0.992, 10.074, -8.854], [2.49, 4.314, -8.188], [-0.011, 8.591, -8.108], [0.004, 0.034, -8.127], [-0.007, 5.742, -7.546], [2.5, 1.467, -7.529], [2.482, 10.059, -7.492], [0.982, 4.316, -6.741], [3.464, 0.015, -6.718], [0.745, 7.312, -6.709], [-1.747, 11.647, -6.707], [0.758, 1.306, -6.725], [3.253, 5.615, -6.719], [0.754, 9.951, -6.692], [3.263, 3.012, -6.721], [-1.518, 8.617, -6.697], [2.486, 7.175, -5.897], [-0.005, 11.521, -5.89], [0.009, 2.884, -5.903], [2.501, 4.314, -5.32], [-0.003, 8.632, -5.284], [4.981, 0.002, -5.296], [-0.751, 4.187, -4.481], [1.736, 5.878, -4.485], [-0.98, 7.191, -4.472], [1.733, 8.502, -4.474], [-0.762, 10.203, -4.476], [1.511, 11.515, -4.474], [-0.758, 12.824, -4.478], [4.229, 1.569, -4.48], [1.518, 2.877, -4.491], [0.0, 5.755, -3.657], [2.492, 10.072, -3.657], [2.492, 1.439, -3.657], [2.492, 7.194, -3.064], [0.0, 11.511, -3.064], [0.0, 2.878, -3.064], [3.249, 8.761, -2.24], [0.757, 7.066, -2.24], [3.471, 5.755, -2.24], [3.249, 0.128, -2.24], [-1.736, 11.382, -2.24], [0.979, 10.072, -2.24], [0.757, 4.445, -2.24], [3.249, 2.75, -2.24], [0.979, 1.439, -2.24], [0.0, 8.633, -1.417], [0.0, 0.0, -1.417], [2.492, 4.316, -1.417], [0.0, 5.755, -0.823], [2.492, 10.072, -0.823], [2.492, 1.439, -0.823], [1.736, 5.627, 0.0], [-0.757, 7.322, 0.0], [1.513, 8.633, 0.0], [-0.757, 9.944, 0.0], [1.736, 11.639, 0.0], [-0.979, 12.95, 0.0], [4.228, 1.311, 0.0], [1.736, 3.006, 0.0], [4.005, 4.316, 0.0], [2.492, 7.194, 0.823], [0.0, 11.511, 0.823], [0.0, 2.878, 0.823], [0.0, 8.633, 1.417], [2.492, 12.95, 1.417], [2.492, 4.316, 1.417], [0.757, 10.2, 2.24], [3.249, 8.505, 2.24], [0.979, 7.194, 2.24], [0.757, 1.567, 2.24], [0.757, 12.821, 2.24], [-1.513, 11.511, 2.24], [3.249, 5.884, 2.24], [0.757, 4.188, 2.24], [3.471, 2.878, 2.24], [2.492, 10.072, 3.064], [2.492, 1.439, 3.064], [0.0, 5.755, 3.064], [2.492, 7.194, 3.657], [0.0, 11.511, 3.657], [0.0, 2.878, 3.657], [-0.752, 7.061, 4.461], [1.724, 8.769, 4.47], [-0.979, 10.081, 4.475], [1.741, 11.391, 4.465], [1.747, 0.129, 4.474], [4.001, 1.438, 4.495], [1.743, 2.756, 4.471], [-0.743, 4.444, 4.484], [1.52, 5.751, 4.493], [-0.015, 8.628, 5.281], [2.508, 12.958, 5.259], [2.509, 4.308, 5.304], [2.474, 10.076, 5.881], [2.511, 1.455, 5.928], [0.022, 5.753, 5.906], [-1.504, 8.641, 6.66], [0.774, 1.361, 6.693], [3.263, 5.66, 6.707], [0.77, 7.345, 6.701], [3.263, 3.038, 6.724], [-1.772, 11.655, 6.705], [0.778, 10.005, 6.741], [0.938, 12.888, 6.751], [0.984, 4.322, 6.784], [2.514, 7.234, 7.556], [-0.105, 11.497, 7.603], [0.002, 2.918, 7.693], [0.008, 0.046, 8.012], [2.531, 4.389, 8.106], [0.036, 8.651, 8.086], [4.287, 1.552, 8.799], [1.772, 8.547, 8.895], [-0.702, 10.181, 8.883], [-0.966, 7.241, 8.953], [-0.77, 12.887, 8.939], [-0.762, 4.25, 8.986], [1.771, 5.954, 8.955], [1.663, 2.983, 9.137], [1.981, 11.748, 9.451], [2.767, 1.362, 9.767], [0.016, 5.783, 9.806], [2.645, 9.933, 9.824], [2.403, 7.162, 10.545], [-1.51, 12.356, 10.781], [1.59, 3.291, 11.02], [0.897, 12.236, 11.345], [4.014, 3.674, 11.316], [-0.074, 7.954, 11.359], [1.093, 5.507, 12.173], [-0.542, 10.256, 12.179], [2.002, 9.833, 12.213], [0.27, 1.229, 12.271], [2.724, 1.584, 12.311], [3.54, 5.932, 12.264], [1.184, 7.788, 13.466], [1.989, 12.064, 13.582], [0.272, 3.446, 13.586], [-0.552, 12.418, 13.658], [2.731, 3.777, 13.678], [-1.362, 8.108, 13.702], [3.828, 1.376, 14.698], [-0.283, 5.717, 14.663], [0.545, 10.024, 14.628], [1.302, 1.729, 14.793], [2.177, 6.059, 14.716], [-1.96, 10.376, 14.726], [0.488, 12.192, 16.049], [3.974, 3.571, 15.983], [-0.248, 7.946, 16.013], [-1.996, 12.563, 16.094], [1.422, 3.952, 16.088], [2.225, 8.255, 16.081], [2.526, 1.58, 17.128], [3.352, 5.882, 17.079], [-0.879, 10.191, 17.145], [0.03, 1.838, 17.327], [0.81, 6.24, 17.149], [1.6, 10.488, 17.152], [-1.048, 12.611, 18.591], [2.647, 3.767, 18.328], [3.355, 8.047, 18.502], [1.478, 12.649, 18.497], [0.061, 4.107, 18.528], [0.831, 8.417, 18.51], [1.459, 2.1, 19.744], [1.971, 6.002, 19.469], [2.678, 10.366, 19.564], [4.063, 1.826, 19.838], [-0.52, 6.302, 19.778], [0.128, 10.737, 19.617]]}}], "run_times": ["structure search with the learned potential PET-MAD, 2 runs (216 to 222 atoms): 780 to 789 s each on 16 vCPUs (AMD EPYC).", "r²SCAN relaxation in our DFT code, 2 runs (216 to 222 atoms): 757 to 1,846 s each on 16 vCPUs (AMD EPYC, Intel Xeon).", "r²SCAN single point in our DFT code (222 atoms): 2,092 s on 16 vCPUs (Intel Xeon).", "r²SCAN single point in our DFT code (216 atoms): 272 s on 16 vCPUs (AMD EPYC)."]}